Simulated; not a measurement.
{"formula": "BaMg9Rh2", "space_group": "I4_1/amd", "property": "electric field gradients and quadrupole couplings", "method": {"name": "r²SCAN", "program": "dft", "known_error": "In our tests on 74 crystals, 83 quadrupole couplings of various elements lay typically 10% from the measured ones, and within 25% four times in five, though small ones can be far off."}, "notes": ["The gradients are for atoms at rest. Vzz is the tensor's principal value of largest size. A coupling is the size of eQVzz/h, for the isotope's tabulated quadrupole moment Q (Stone, IAEA, INDC(NDS)-0833, 2021). A site's number counts its element's sites in the structure's order."], "caution": "Some of these results are doubtful; see the notes after them.", "values": {"sites": {"Ba": {"Vzz_1e21_V_per_m2": -1.57, "asymmetry": 0.0, "isotope": "137Ba", "quadrupole_coupling_size_MHz": 8.94, "highest_NQR_line_MHz": 4.47}, "Mg1": {"Vzz_1e21_V_per_m2": 1.27, "asymmetry": 0.0, "Vzz_axis": "along c", "isotope": "25Mg", "quadrupole_coupling_size_MHz": 6.1, "highest_NQR_line_MHz": 1.83}, "Mg2": {"Vzz_1e21_V_per_m2": -1.27, "asymmetry": 0.91, "Vzz_axis": "towards a neighbouring Mg", "isotope": "25Mg", "quadrupole_coupling_size_MHz": 6.1, "highest_NQR_line_MHz": 1.64}, "Rh": {"Vzz_1e21_V_per_m2": -3.52, "asymmetry": 0.51}}}, "structure": {"origin_choice": 2, "cell": {"a": 11.717, "c": 7.789}, "sites": [["Ba", "4a", 0, 0.75, 0.125], ["Mg", "4b", 0, 0.25, 0.375], ["Mg", "32i", 0.1237, 0.0519, 0.2032], ["Rh", "8d", 0, 0, 0.5]], "relaxed_in": "r²SCAN", "starting_structure": "a calculated one from the Alexandria database"}, "ground_state": {"method": "r²SCAN", "program": "dft", "energy_above_hull_meV_per_atom": 14, "magnetic_order": "none"}, "notes_on_the_results": {"notes": ["At Ba and Rh, a coarser mesh of k-points may change the gradient by up to a quarter, or by 0.04 × 10²¹ V/m² where it is small.", "Where the asymmetry is near 1, Vzz's sign and axis say little."]}, "run_times": {"this_property": ["r²SCAN single point with electric field gradients, 2 runs (24 atoms): 16 s (180 k-points) and 18 s (360 k-points) on 16 vCPUs (AMD EPYC)."]}}